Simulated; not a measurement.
{"defect": "a vacancy of O", "passivant": "H and F", "place": "0.3 Å into the Si₀.₅Ge₀.₅ from interface 1, strained Si₀.₅Ge₀.₅(001) under SiO₂", "stack": "SiO₂ on strained Si₀.₅Ge₀.₅(001)", "series": ["the passivants of one O vacancy (at O208, a vacancy of O) in a stack of SiO₂ on strained Si₀.₅Ge₀.₅(001), by the passivant", "H and F, at the vacancy that O208 leaves in a stack of SiO₂ on Si(001) (model 3), and in stacks of the same bonding, by the channel's share of Ge"], "model": "The clean cell has 208 atoms and is 10.9 × 10.9 Å in the plane. It repeats 18 Å of Si₀.₅Ge₀.₅ and 12 Å of amorphous SiO₂, with no vacuum. In the plane the Si₀.₅Ge₀.₅ has r²SCAN's lattice constant of Si (a = 5.444 Å). The alloy is ordered, but its atoms that bond to the film's anions are all Si, and so are those that bear H. Its band edges are those of a 16-atom cell, which in r²SCAN lay within 0.06 eV (about 10% of the gap) of the mean of six random 64-atom ones. The film is one small, fully bonded network of about 2.2 g/cm³, which stands in for the glass. The channel's atoms with one, two and three bonds to O number 2, 5 and 2 at interface 1, and 2, 5 and 0 at interface 2. The cell has the bonds of a model of SiO₂ on Si(001). That is one of 48 networks that were annealed by switching bonds under a model of springs, with six H atoms on chosen sorts of site. The learned potential PET-MAD relaxed the lowest, and r²SCAN chose among eight for a low energy, a clean gap, a small field in the channel and a usual density. The cell was aged until 47 anneals and pushes with PET-MAD proposed nothing that r²SCAN put 0.01 eV lower. r²SCAN then relaxed its atoms and its period. A real interface has many local structures, and this is only one. The disorder of so small a cell leaves a built-in field of about 0.5 V/nm in the film, in HSE06, which shifts its levels with depth.", "method": "Plane-wave PAW DFT in our DFT code, with waves that fade out about a cutoff of 510 eV and end at 561, the one k-point (¼, ¼, ¼) and 0.01 eV of Gaussian smearing. The meta-GGA r²SCAN and the screened hybrid HSE06 each relaxed all the atoms, at a fixed lattice. The learned potential PET-MAD, which knows no charge, relaxed 46 starts of the bare defect and 54 with the passivant, and proposed their forms. Rough neutral single points, and then the relaxed states' orbitals, suggested which charges could be stable with the Fermi level between about -1.6 and 2.5 eV on HSE06's scale below. No charge past ±4 was tried, nor past ±2 in a cell that differs from the clean one only by an O atom or an added H. r²SCAN relaxed the likeliest forms, and any that were built by rule, with the charge +2, +1 or 0 when bare and +2, +1 or 0 with the passivant. In each charge that the bare defect or the passivated one held, it also relaxed any new form among the lowest two that another learned potential found from those forms and 32 or more distortions. For the bare and the passivated defect that search had two rounds, whose starts and forms are counted together, repeats included. The second had more and other distortions, and handed up to twice as many forms to r²SCAN. HSE06 relaxed the lowest of them, and further starts. Each charge's lowest state was then solved again with a free spin and a search for lower electronic states. A charge counts only if it stays at the defect, and its periodic images are removed by this study's own solution of Komsa and Pasquarello's model for layered dielectrics. The single points are only of the charges that HSE06 holds. So small a cell can't show a shallow level. A layer's band edges are calculated apart, in the same functional on a k-mesh, and lined up by the potential at its inner atoms. They are the bulk material's, and lack a thin layer's confinement, though a monolayer's are those of the lone sheet. A crystal's have r²SCAN's shift from spin–orbit coupling, which nothing else has, and a glass's lie in the tails of its bands. No energy has vibrations or temperature.", "known_errors": "Against 10 measured activation energies of H₂'s reaction with dangling bonds and of the H's loss, with zero-point terms, HSE06 was 0.35 eV off on average (16% of their size). That missed our marks, but beat predicting no change between like cases. The others' mean misses were: HISS 0.36 eV (17%), r²SCAN 0.39 eV (18%). At the Si and Ge of a channel, its barriers counted from H₂ in the gas were on average 0.33 eV too low (21%), and its energies to free an H atom 0.48 eV too high (18%). Some of the measured barriers count from H₂ dissolved in the oxide, which could move that first error by 0.1 eV (6%) either way. Those are all in Si, SiGe, SiC or SiO₂, and no other material's, passivant's or step's energy was checked. r²SCAN's anharmonic X–H stretches were on average 2.6% from 12 measured ones, some of them on free surfaces. That failed our check, as it did no better between like cases than predicting no change. Against 10 measured levels of dangling bonds at Si and SiC under SiO₂, HSE06 was 0.58 eV off on average (28% of the gap). That failed our check, as it did no better between like cases than predicting no change. On Si its +1/0 levels were on average 0.31 eV too low (28%), and its 0/−1 levels 0.13 eV too high (12%). On SiC those of a C adatom over a second-layer C, which may not be the measured centre, were 2.01 eV too high (62%). Against 46 measured levels of main-group defects in bulk crystals, placed in the middle of such stacks' channels, HSE06 gave a value for 43, and was 0.13 eV off on average (7% of the gap). That missed our marks, but beat predicting no change between like cases. Against 24 measured levels of transition metals placed likewise, HSE06 was 0.18 eV off on average (13% of the gap). That passed our check. Against 9 measured levels in insulators, which are less surely assigned, HSE06 gave a value for 7, and was 0.54 eV off on average (8% of the insulator's calculated gap), mostly too low. That missed our marks, but beat predicting no change between like cases. Against 36 measured valence offsets at insulators, HSE06 was 0.73 eV off on average (36% of their size), mostly too low. That missed our marks, but beat predicting no change between like cases. HSE06's isotropic hyperfine couplings were a median of 22% from 9 measured ones. That missed our marks, but beat predicting no change between like cases. This stack's HSE06 barrier for electrons from Si₀.₅Ge₀.₅ into amorphous SiO₂, as a mean over its interfaces, is 0.70 eV (23%) under one laboratory's measurement. A 4×4 k-mesh moved r²SCAN's formation energies of seven defects by up to 0.03 eV (about 1%) in a stack on Si that is 12 Å wide, and a Si vacancy's by 0.18 eV (about 5%) in one of 11 Å. The search for forms had one round unless the method says two, and it can miss a lower one, above all in a glass. After one round, a harder search put some charge over 0.1 eV lower in r²SCAN in 18 of 70 random defects, by 0.55 eV on average (19% of those formation energies) and up to 1.3. After two, a third round did so in 8 of 50 others, by 0.47 eV on average (23% of those formation energies) and up to 1.0. A state with fewer than two unpaired electrons had our DFT code's light search for lower electronic states, and its standard one lowered none of 180 such states. In 139 defects, VASP's r²SCAN levels on the same structures differed by 0.02 eV on average (0.8% of the first layer's HSE06 gap). In 73 cases drawn at random, a wider search from another seed found a passivated form over 0.1 eV lower in r²SCAN for 21, by up to 3.44 eV (74% of its binding energy). In 69 cases, VASP's r²SCAN binding energy on the same structures differed by 0.03 eV on average (0.5%).", "notes": ["Bare: Other charges were tried only in r²SCAN, which gave none that HSE06 took up. This cell can't show a shallow level.", "With the passivant: In HSE06 these atoms have left their sites in the clean stack, by up to 1.6 Å: in charge 0, Si98. The energies and levels of such a charge include that rearrangement.", "With the passivant: At a level outside the gap of Si₀.₅Ge₀.₅, one of the two charges would in time give its carrier to those bands. It stays at the defect here, since this thin cell's gap is wider or its own atoms hold it."], "conventions": "Edges, levels and orbitals count from each functional's own valence edge of Si₀.₅Ge₀.₅, where that layer comes nearest to the bare defect. A built-in field makes that edge vary with depth, which moves any energy that changes the charge. A binding energy is what it takes to remove the passivant, and a reaction energy is negative where passivation gives energy off. An energy at an edge or at mid-gap has the Fermi level there in Si₀.₅Ge₀.₅, and each defect in its lowest held charge. Atoms keep their numbers in the clean stack, added ones follow those, and z runs across the layers. Each near atom is at its periodic image nearest the defect, so a bond may cross the cell's edge. An IAO charge is an atom's charge in our DFT code's intrinsic atomic orbitals.", "band_edges_eV": {"HSE06": {"Si₀.₅Ge₀.₅": {"valence": 0.0, "conduction": 0.74}, "amorphous SiO₂": {"valence": -3.99, "conduction": 3.48}}, "HISS": {"Si₀.₅Ge₀.₅": {"valence": 0.0, "conduction": 0.98}, "amorphous SiO₂": {"valence": -4.53, "conduction": 4.01}}, "TASK": {"Si₀.₅Ge₀.₅": {"valence": 0.0, "conduction": 0.72}, "amorphous SiO₂": {"valence": -3.81, "conduction": 4.69}}, "r²SCAN": {"Si₀.₅Ge₀.₅": {"valence": 0.0, "conduction": 0.42}, "amorphous SiO₂": {"valence": -3.38, "conduction": 2.99}}, "G₀W₀ from HSE06, in the bulk crystal, on HSE06's scale, with no like correction to the defect's levels": {"known_error": "G₀W₀'s edges aren't shown to be better than the hybrids'. It has no vertex terms or vibrations, its gap of Si is 1.41 eV, or 26% over the 1.12 measured at room temperature, and a start from r²SCAN made seven crystals' gaps 6 to 15% narrower.", "Si₀.₅Ge₀.₅": {"valence": -0.55, "conduction": 0.43}}}, "binding_energy_eV": {"against a free H atom and a free F atom": {"with both in charge 0": {"HSE06": 7.66, "HISS": 7.98, "r²SCAN": 7.97}, "at the valence edge": {"HSE06": 7.66, "HISS": 7.98, "r²SCAN": 7.97}, "at mid-gap": {"HSE06": 7.66, "HISS": 7.98, "r²SCAN": 7.97}, "at the conduction edge": {"HSE06": 7.66, "HISS": 7.98, "r²SCAN": 7.97}}}, "reaction_energy_at_mid-gap_eV": {"exchanging atoms with H₂ molecules and F₂ molecules": {"HSE06": -4.62, "HISS": -5.07, "r²SCAN": -4.78}, "from HF": {"HSE06": -1.72, "HISS": -2.03, "r²SCAN": -1.96}}, "effect on the gap of Si₀.₅Ge₀.₅": {"bare, it is neutral across the gap; with the passivant, it is neutral across the gap": ["HSE06", "HISS", "TASK", "r²SCAN"]}, "lowest_held_charges_as_the_Fermi_level_rises_through_that_gap": {"bare": {"HSE06": ["0"], "HISS": ["0"], "TASK": ["0"], "r²SCAN": ["0"]}, "passivated": {"HSE06": ["0"], "HISS": ["0"], "TASK": ["0"], "r²SCAN": ["0"]}}, "charge_transition_levels_eV": {"bare": "No deep level was found.", "passivated": {"+2/+1, which are never the lowest together in HSE06": {"HSE06": -0.05, "HISS": 0.07, "TASK": -0.43, "r²SCAN": -0.27}, "+2/0": {"HSE06": -1.3, "HISS": -1.26, "TASK": -1.89, "r²SCAN": -1.55}, "+1/0, which are never the lowest together in HSE06": {"HSE06": -2.55, "HISS": -2.59, "TASK": -3.34, "r²SCAN": -2.82}}}, "agreement_of_the_functionals": {"spread_of_the_binding_energy_at_mid-gap": "0.32 eV, or 4% of HSE06's binding energy", "all_give_the_reaction_with_the_elements_one_sign": true}, "bare_at_mid-gap_in_HSE06": [{"charge": "0", "net_spin_moment_mu_B": 0, "atoms": [{"atom": "Si99", "bonds_angstrom": {"O190": 1.657, "Si92": 2.361, "Ge91": 2.398, "Si98": 2.613}, "bond_angles_degrees": [99.5, 102.9, 105.4, 107.1, 111.6, 127.8], "iao_charge": 0.58, "iao_charge_in_the_clean_stack": 1.11}, {"atom": "Si98", "bonds_angstrom": {"O203": 1.658, "Ge95": 2.321, "Si90": 2.322, "Si99": 2.613}, "bond_angles_degrees": [96.2, 102.0, 108.2, 109.8, 111.8, 128.6], "iao_charge": 0.58, "iao_charge_in_the_clean_stack": 1.08}], "distances_across_the_defect_angstrom": {"Si99–Si98": 2.61}, "new_bonds_angstrom": {"Si98–Si99": 2.61}, "largest_move_of_a_host_atom_angstrom": {"within 5 Å": 0.28, "beyond": 0.21}, "included_correction_for_periodic_images_eV": 0.0}], "passivated_in_HSE06": [{"charge": "+2", "net_spin_moment_mu_B": 0, "atoms": [{"atom": "H209", "bonds_angstrom": {"O203": 0.985}, "iao_charge": 0.44}, {"atom": "F210", "bonds_angstrom": {"Si98": 1.762, "Si99": 1.914}, "bond_angles_degrees": [137.5], "iao_charge": -0.46}, {"atom": "Si99", "bonds_angstrom": {"O190": 1.607, "F210": 1.914, "Si92": 2.322, "Ge91": 2.349}, "bond_angles_degrees": [98.0, 99.4, 107.2, 114.2, 115.4, 118.7], "iao_charge": 0.99, "iao_charge_in_the_clean_stack": 1.11}, {"atom": "Si98", "bonds_angstrom": {"F210": 1.762, "O203": 1.782, "Ge95": 2.287, "Si90": 2.306}, "bond_angles_degrees": [93.0, 101.5, 110.2, 110.3, 110.3, 126.1], "iao_charge": 0.89, "iao_charge_in_the_clean_stack": 1.08}], "distances_across_the_defect_angstrom": {"Si99–Si98": 3.43}, "new_bonds_angstrom": {"Si98–F210": 1.76, "Si99–F210": 1.91, "O203–H209": 0.98}, "largest_move_of_a_host_atom_angstrom": {"within 5 Å": 0.33, "beyond": 0.19}, "localised_orbitals": [{"eV": 0.44, "spin": "both", "filling": 0.0, "share_on_the_near_atoms": 0.42, "largest_shares": {"Si98": 0.11, "Si99": 0.09, "F210": 0.06, "Si90": 0.03}}], "included_correction_for_periodic_images_eV": 0.28}, {"charge": "+1", "net_spin_moment_mu_B": 1, "atoms": [{"atom": "H209", "bonds_angstrom": {"O203": 0.975}, "iao_charge": 0.45}, {"atom": "F210", "bonds_angstrom": {"Si99": 1.62}, "iao_charge": -0.54}, {"atom": "Si99", "bonds_angstrom": {"O190": 1.617, "F210": 1.62, "Si92": 2.345, "Ge91": 2.365}, "bond_angles_degrees": [100.9, 107.0, 107.2, 111.9, 112.3, 117.4], "iao_charge": 1.11, "iao_charge_in_the_clean_stack": 1.11}, {"atom": "Si98", "bonds_angstrom": {"O203": 1.824, "Ge95": 2.263, "Si90": 2.279}, "bond_angles_degrees": [109.0, 109.3, 130.4], "iao_charge": 0.4, "iao_charge_in_the_clean_stack": 1.08}], "distances_across_the_defect_angstrom": {"Si99–Si98": 3.49}, "new_bonds_angstrom": {"Si99–F210": 1.62, "O203–H209": 0.98}, "largest_move_of_a_host_atom_angstrom": {"within 5 Å": 0.63, "beyond": 0.16}, "hirshfeld_spins": {"Si98": 0.5}, "hyperfine_couplings_MHz": [{"atom": "F210", "isotope": "F-19", "isotropic": 371.2, "principal_values": [297.5, 299.5, 516.7]}, {"atom": "Si98", "isotope": "Si-29", "isotropic": -338.7, "principal_values": [-484.9, -267.5, -263.7]}, {"atom": "Si85", "isotope": "Si-29", "isotropic": -45.4, "principal_values": [-56.3, -40.4, -39.4]}, {"atom": "Ge82", "isotope": "Ge-73", "isotropic": -23.2, "principal_values": [-27.1, -21.4, -20.9]}], "localised_orbitals": [{"eV": 0.51, "spin": "down", "filling": 0.0, "share_on_the_near_atoms": 0.55, "largest_shares": {"Si98": 0.3, "Si90": 0.05, "F210": 0.05}}], "included_correction_for_periodic_images_eV": 0.09}, {"charge": "0", "net_spin_moment_mu_B": 0, "atoms": [{"atom": "H209", "bonds_angstrom": {"Si98": 1.474}, "iao_charge": -0.12}, {"atom": "F210", "bonds_angstrom": {"Si99": 1.599}, "iao_charge": -0.53}, {"atom": "Si99", "bonds_angstrom": {"F210": 1.599, "O190": 1.618, "Si92": 2.335, "Ge91": 2.357}, "bond_angles_degrees": [100.4, 104.2, 104.9, 108.0, 119.8, 120.5], "iao_charge": 1.14, "iao_charge_in_the_clean_stack": 1.11}, {"atom": "Si98", "bonds_angstrom": {"H209": 1.474, "O203": 1.635, "Ge95": 2.302, "Ge103": 2.359}, "bond_angles_degrees": [101.9, 106.8, 106.8, 110.1, 111.2, 119.7], "iao_charge": 0.74, "iao_charge_in_the_clean_stack": 1.08}, {"atom": "Si90", "bonds_angstrom": {"O108": 1.671, "Si81": 2.351, "Ge82": 2.39, "Ge95": 2.463}, "bond_angles_degrees": [99.2, 103.0, 108.6, 110.5, 116.8, 117.4], "iao_charge": 0.62, "iao_charge_in_the_clean_stack": 0.49}, {"atom": "Ge95", "bonds_angstrom": {"Si98": 2.302, "Si85": 2.38, "Ge84": 2.428, "Si90": 2.463}, "bond_angles_degrees": [101.5, 104.9, 107.4, 110.3, 113.5, 117.6], "iao_charge": -0.17, "iao_charge_in_the_clean_stack": -0.16}, {"atom": "Ge103", "bonds_angstrom": {"Si98": 2.359, "Si105": 2.367, "Si125": 2.418, "Si96": 2.423}, "bond_angles_degrees": [86.1, 98.3, 109.9, 112.2, 118.8, 124.5], "iao_charge": -0.36, "iao_charge_in_the_clean_stack": -0.24}], "distances_across_the_defect_angstrom": {"Si99–Si98": 3.93}, "new_bonds_angstrom": {"Si90–Ge95": 2.46, "Si98–Ge103": 2.36, "Si98–H209": 1.47, "Si99–F210": 1.6}, "broken_bonds_angstrom": {"Si90–Si98": 3.91, "Ge95–Ge103": 4.03}, "largest_move_of_a_host_atom_angstrom": {"within 5 Å": 1.64, "beyond": 0.35}, "included_correction_for_periodic_images_eV": 0.0, "near_atoms_angstrom": {"F210": [-0.91, -0.42, 0.08], "H209": [0.99, 0.64, 0.07], "Si99": [-1.6, 0.77, -0.73], "Si98": [2.18, -0.18, -0.23], "O203": [2.29, -1.41, 0.84], "O190": [-2.19, 1.74, 0.41], "Si92": [-0.3, 2.15, -2.09], "Ge95": [1.82, -1.13, -2.3], "O108": [-0.68, -3.08, -0.68], "O200": [1.73, 1.84, 2.16], "Si90": [-0.05, -2.74, -2.19], "Ge91": [-3.06, -0.46, -2.12], "Ge84": [0.95, 0.75, -3.55], "Si105": [2.3, 2.81, 0.96], "Si100": [0.87, 3.61, -0.69], "O166": [-1.39, -0.65, 3.85], "Ge103": [3.94, 1.36, 0.06], "Si131": [-3.39, 2.03, 1.43], "Si81": [-1.67, -1.74, -3.57], "Si97": [-2.17, -3.76, -0.47], "Si102": [-3.94, -2.29, -0.96], "H109": [-4.39, -1.88, 0.38], "Si125": [5.11, 0.23, 1.84], "Si85": [3.72, -1.96, -3.48], "Ge82": [0.95, -4.56, -3.38], "Si96": [5.0, 2.3, -1.91]}}], "hydrogen's_vibrations_in_r²SCAN": {"charge": "0", "stretches_with_only_that_bond's_atoms_moving_per_cm": [{"bond": "Si98–H209", "length_angstrom": 1.472, "with_H": {"harmonic": 2258, "anharmonic_fundamental": 2184}, "with_D": {"harmonic": 1625, "anharmonic_fundamental": 1586}}]}, "higher_forms_with_the_passivant": {"charge 0": {"r²SCAN": [{"eV_higher": 0.2, "net_spin_moment_mu_B": 0, "new_bonds_angstrom": {"Si98–H209": 1.5, "Si99–F210": 1.61}}, {"eV_higher": 0.26, "net_spin_moment_mu_B": 0, "new_bonds_angstrom": {"Si98–F210": 1.61, "Si99–H209": 1.47}}, {"eV_higher": 0.59, "net_spin_moment_mu_B": 0, "new_bonds_angstrom": {"Si98–H209": 1.48, "Si99–F210": 1.61}}, {"eV_higher": 2.27, "net_spin_moment_mu_B": 0, "new_bonds_angstrom": {"Si98–Si99": 2.62, "Si99–F210": 1.67, "O203–H209": 0.98}}]}}, "run_times": ["r²SCAN relaxation in our DFT code, 12 runs (207 to 208 atoms): 57 to 494 s each on 16 vCPUs (AMD EPYC, Intel Xeon).", "search of the defect's forms with the learned potential PET-MAD, 4 runs (207 to 209 atoms): 196 to 295 s each on 16 vCPUs (AMD EPYC, Intel Xeon).", "r²SCAN single point with a search for lower states in our DFT code, 2 runs (207 to 208 atoms): 113 to 159 s each on 16 vCPUs (AMD EPYC).", "r²SCAN rough single points on the proposed forms in our DFT code, 5 runs (207 to 209 atoms): 31 to 279 s each on 16 vCPUs (AMD EPYC, AMD EPYC 9755, Intel Xeon, Intel Xeon 6975P-C).", "relaxations with a learned potential, and not DFT, 8 runs (207 to 209 atoms): 5 to 14 s each on one shared H100.", "HSE06 relaxation in our DFT code (208 atoms): 292 s on 16 vCPUs (AMD EPYC).", "HSE06 single point with a search for lower states in our DFT code, 2 runs (207 to 208 atoms): 31 to 32 s each on one H200.", "HSE06 relaxation in our DFT code (207 atoms): 20 s on one H200.", "HISS single point with a search for lower states in our DFT code (207 atoms): 59 s on one H200.", "HISS single point with a search for lower states in our DFT code, 4 runs (208 to 209 atoms): 48 to 64 s each on one H100.", "TASK single point with a search for lower states in our DFT code, 2 runs (207 to 208 atoms): 99 to 202 s each on 16 vCPUs (AMD EPYC).", "r²SCAN relaxation in our DFT code, 20 runs (208 to 209 atoms): 11 to 25 s each on one H100.", "r²SCAN single point with a search for lower states in our DFT code, 4 runs (209 atoms): 11 to 17 s each on one H100.", "HSE06 relaxation in our DFT code, 3 runs (209 atoms): 16 to 26 s each on one H100.", "HSE06 single point with a search for lower states in our DFT code, 3 runs (209 atoms): 33 to 37 s each on one H100.", "TASK single point with a search for lower states in our DFT code, 3 runs (209 atoms): 12 to 14 s each on one H100.", "r²SCAN displacements of hydrogen in our DFT code (209 atoms): 350 s on 16 vCPUs (AMD EPYC 9755)."]}